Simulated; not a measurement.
{"formula": "ZrNb2", "space_group": "I4/mmm", "property": "electric field gradients and quadrupole couplings", "method": {"name": "r²SCAN", "program": "dft", "known_error": "In our tests on 74 crystals, 83 quadrupole couplings of various elements lay typically 10% from the measured ones, and within 25% four times in five, though small ones can be far off."}, "notes": ["The gradients are for atoms at rest. Vzz is the tensor's principal value of largest size. A coupling is the size of eQVzz/h, for the isotope's tabulated quadrupole moment Q (Stone, IAEA, INDC(NDS)-0833, 2021)."], "caution": "Some of these results are doubtful; see the notes after them.", "structure": {"cell": {"a": 3.382, "c": 10.35}, "sites": [["Zr", "2a", 0, 0, 0], ["Nb", "4e", 0, 0, 0.3176]], "relaxed_in": "r²SCAN", "starting_structure": "a calculated one, made by putting other elements into a structure from the Materials Project or the Crystallography Open Database and relaxing it with the learned potential PET-OMat"}, "values": {"sites": {"Zr": {"Vzz_1e21_V_per_m2": -7.11, "asymmetry": 0.0, "isotope": "91Zr", "quadrupole_coupling_size_MHz": 30.3, "highest_NQR_line_MHz": 9.08}, "Nb": {"Vzz_1e21_V_per_m2": 5.04, "asymmetry": 0.0, "Vzz_axis": "along c", "isotope": "93Nb", "quadrupole_coupling_size_MHz": 39.0, "highest_NQR_line_MHz": 6.5}}}, "ground_state": {"method": "r²SCAN", "program": "dft", "energy_above_hull_meV_per_atom": 55, "magnetic_order": "none"}, "notes_on_the_results": {"notes": ["By Löwdin's projections, Nb's d orbitals hold 4.41 electrons, and dxy + dx²−y² − (dxz + dyz)/2 − dz² is +0.04, with z along the axis of Vzz. These counts move charge from anions to cations, so they compare only between sites with like neighbours, and to about 0.03 electron. A positive imbalance makes Vzz more positive, but uneven p orbitals, which aren't counted, often outweigh it.", "At Zr, a coarser mesh of k-points may change the gradient by up to a quarter, or by 0.04 × 10²¹ V/m² where it is small.", "The remaining notes are on the crystal's structure and ground state.", "Another structure of this formula, one built by analogy with a form of ZrV₂, in space group P6_3/mmc, lies 29 meV per atom below the crystal."]}, "run_times": {"this_property": ["r²SCAN single point with electric field gradients (3 atoms, 18,432 k-points): 8 s on 16 vCPUs (Intel Xeon).", "r²SCAN single point with electric field gradients (3 atoms, 6,912 k-points): 17 s on 4 vCPUs (Intel Xeon).", "r²SCAN single point (3 atoms, 4,000 k-points): 14 s on 4 vCPUs (Intel Xeon).", "Together these used 4.2 vCPU-minutes."]}}